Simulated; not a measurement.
{"formula": "AgAu4Ga", "space_group": "Imma", "property": "optical response and colour of a metal", "method": {"name": "r²SCAN", "program": "dft", "known_error": "In our tests on 21 metals, its reflectance near 633 nm missed the measured one by 4 percentage points in the median, but by 19 to 28 in copper, TiN and AuAl₂, and in an earlier test by 38 in VN."}, "notes": ["The spectrum is that of independent particles, without local fields or spin–orbit coupling. The free electrons' damping isn't calculated, but taken as 0.1 eV. The transitions between bands are smeared by 0.1 eV, and their lifetimes, which would smooth peaks and dips, are left out.", "A reflectance is a flat surface's at normal incidence, and the colour is that of its mirror reflection in daylight. They and ε are means over polarisations. The film is free-standing and has that mean ε, and the sunlight is AM1.5G. The sphere is far smaller than the wavelength, and a value for a range is a mean over photon energy.", "r²SCAN puts the filled d bands of Au too high, so any transitions from them begin too low, in a true metal by some tenths of an eV.", "The lowest plasmon is taken as the first energy at which ε₁ rises through zero with an ε₂ under 2, or under 5 if that zero is sharp."], "values": {"unscreened_plasma_energy_of_free_electrons_eV": 6.97, "least_unscreened_plasma_energy_over_polarisations_eV": 6.39, "polarisation_of_plasmon_and_onset": "along a", "lowest_plasmon_eV": null, "interband_onset_eV": null, "reflectance_percent": {"450 nm": 56, "550 nm": 77, "633 nm": 84, "650 nm": 84}, "permittivity_at_633_nm": {"ε1": -18, "ε2": 8.3}, "interband_ε2": {"0.5 eV": 113, "0.75 eV": 57, "1 eV": 38, "1.25 eV": 25, "1.5 eV": 16, "2 eV": 7.3, "3 eV": 7.1, "5 eV": 4.7}, "plasmonic_quality_−ε1/ε2_at_633_nm": 2.2, "colour_CIELAB": {"L*": 90, "a*": -1, "b*": 16, "C*": 16}, "sunlight_absorbed_by_an_opaque_piece_percent": 20, "daylight_through_a_10_nm_film_percent": 39, "width_of_hyperbolic_range_eV": 0.0, "absorption_of_a_small_sphere_in_water_um2_per_um3": {"400 to 700 nm": 25, "700 to 1350 nm": 1.8}, "mean_interband_ε2_from_800_to_2500_nm": 43}, "structure": {"cell": {"a": 4.695, "b": 16.694, "c": 5.377}, "sites": [["Ag", "4e", 0, 0.25, 0.4076], ["Au", "8h", 0, 0.0808, 0.4212], ["Au", "8h", 0, 0.1639, 0.9059], ["Ga", "4a", 0, 0, 0]], "relaxed_in": "r²SCAN", "starting_structure": "a calculated one from the Alexandria database"}, "ground_state": {"method": "r²SCAN", "program": "dft", "energy_above_hull_meV_per_atom": 48, "magnetic_order": "none"}, "notes_on_the_results": {"notes": ["The free electrons' plasma energy is 6.97 eV (7.9 along a, 6.6 along b and 6.4 along c). The plasmon is given for light polarised along a, where the crystal conducts best. That polarisation's ε₁ first rises through zero at 5.94 eV, but with an ε₂ of 4.1 that is too damped to count as a plasmon. With such a loss a zero counts only if its width is under a fifth of its energy, and this one's width is more than that energy. That polarisation has no plasmon up to 22 eV.", "Up to 8 eV, the mean ε₂ of the transitions between bands has a local peak of 7.1 at 3.0 eV. For light polarised along a, the ε₂ of the transitions between bands is already over 1 at 0.3 eV, the lowest energy that is looked at, so no onset is given.", "At 633 nm, depending on the polarisation, it reflects 87% along a, 82% along b and 83% along c, a contrast of 5 points.", "The absorption of a small sphere of it in water has no strong, clear peak between 0.5 and 5 eV, but rises to 88 μm² per μm³ by 5 eV. The sphere's plasmon needs ε₁ near −3.5 and a small ε₂.", "From 6.60 eV to 8 eV, the highest that is looked at, ε₁ is negative for one polarisation and positive for another, and that is the widest of several such stretches. But to count as hyperbolic it has to be larger in size than ε₂ in both, and no such range is 0.05 eV wide. Within that stretch it comes nearest at 6.84 eV, where ε is −0.30 + 4.1i along a, 0.34 + 4.2i along b and 0.28 + 3.7i along c.", "The remaining notes are on the crystal's structure and ground state.", "The crystal's relaxation began in space group C2/c with 12 atoms in the primitive cell, and ended within 0.03 Å of the higher symmetry of space group Imma."]}, "run_times": {"this_property": ["r²SCAN single point with independent-particle optics (12 atoms, 288 k-points, 144-point k-mesh for the optics, 175 bands, k·p interpolation between the k-points): 32 s on 16 vCPUs (AMD EPYC)."]}}